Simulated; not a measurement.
{"formula": "KAcO2", "space_group": "R-3m", "property": "Bader charges", "method": {"name": "r²SCAN, with Bader's analysis of the density", "program": "our DFT code", "known_error": "In our tests on over 100 crystals, our DFT code's and VASP's mean charges of an element differed by 0.01 e in the median, and by about 0.3 e at most, in perchlorates, where our DFT code's match a calculation with all the electrons."}, "notes": ["A Bader charge is not an oxidation state: in a salt it's usually smaller, and in an alloy it also counts how the atoms share the space.", "Our own script averages the atoms' charges, and gives any maximum of the density on a bond between two like atoms of a non-metal or metalloid to those atoms.", "The values leave out spin–orbit coupling.", "The remaining notes are on the crystal's structure and ground state.", "The gap in r²SCAN is typically 20 to 30% too narrow, by our tests.", "With spin–orbit coupling a gap in r²SCAN is usually too narrow, so it needn't be nearer the real one than the gap without."], "structure": {"cell": {"a": 3.855, "c": 18.797}, "sites": [["K", "3a", 0, 0, 0], ["Ac", "3b", 0, 0, 0.5], ["O", "6c", 0, 0, 0.2325]], "relaxed_in": "r²SCAN", "starting_structure": "a calculated one from the Alexandria database"}, "values": {"mean_charges_e": {"K": 0.81, "Ac": 2.16, "O": -1.49}, "mean_basin_volumes_Å3": {"K": 20.8, "Ac": 22.9, "O": 18.5}}, "ground_state": {"method": "r²SCAN", "program": "our DFT code", "energy_above_hull_meV_per_atom": 0, "magnetic_order": "none"}, "run_times": {"this_property": ["Our DFT code, r²SCAN single point with Bader charges (4 atoms, 500 k-points): 10 s on 4 vCPUs (Intel Xeon)."]}}